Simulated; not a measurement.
{"subject": "A step of wet etching: the Si–C bond of Si(OH)F₂–CH₃, attacked in water by HF, with 3 further water molecules", "context": "The cluster is a free molecule that stands for one site of a low-k organosilicate, with no lattice to hold it. The etchant is met in dilute HF. Clusters and etchants are crossed systematically, so this needn't be a workable etch, and one step's rate isn't a film's etch rate.", "cluster_smiles": "O[Si:1](F)(F)[CH3:2]", "etchant_smiles": "[FH:3]", "numbered_atoms": "1 is the centre, 2 leaves it, and 3 or an atom like it attacks. Protons on N, O, S and halogens are free to move, so the names are of the starting forms.", "total_charge": 0, "method": {"search": "A learned potential (OrbMol-v2), with a correction for the solvent that we fitted to DFT, searched at random for the complexes, intermediates and saddles, with protons passing directly or by way of the other molecules. It kept only paths on which the named etchant breaks the named bond, though a water may bind the centre too, and which leave the cluster's other bonds whole. So an attack by another of the molecules, on another bond or on a capping group may be faster. Most of that search ran on a quicker network that we taught to copy the potential, which then refined the lowest. All structures are closed shells, so no path by way of radicals, or of the solid's own electrons and holes, was searched.", "structures_and_vibrations": "B3LYP-D4 in PySCF, in a C-PCM continuum of water with SMD's radii (but at least 2 Å for metals), then converged the lowest candidates, followed each saddle downhill to both its ends by relaxations in short steps, and gave the vibrations, by differences of its forces. Its basis is def2-SVP on H to F, and def2-TZVP on heavier atoms without the main groups' f functions, with diffuse functions on N, chalcogens and halogens. Every structure, vibration and energy here is from DFT or beyond. ", "energies": "Final energies are single points by PySCF, in the def2-TZVPD basis with density fitting, in SMD's continuum of water at 25 °C, with SMD18's radii for Br and I and at least 2 Å for each metal. Elements past Kr have def2's scalar-relativistic core potentials, and there is no other relativity, no spin–orbit coupling and no counterpoise correction. The second continuum is C-PCM, with 1.2 times the van der Waals radii (1.32 Å for H, and at least 2.4 Å for metals) and no surface tensions. The values in a vacuum are on the same structures. There most ions with two or more negative charges don't bind their last electrons, which only the basis holds in. CCSD(T) is a composite estimate of its basis limit in a vacuum, with ωB97M-V's solvation energy added: Hartree–Fock in quadruple zeta, MP2's correlation extrapolated from triple and quadruple zeta (both by PySCF), and Psi4's DLPNO-CCSD(T) less its local MP2 in triple zeta, with its normal cut-offs, but for a tight one on pairs and looser ones on triples. The bases are jun-cc-pV(n+d)Z for H, B to F and Al to Cl, cc-pwCVnZ for the d block, and aug-cc-pwCVnZ less its highest diffuse shell for the heavier p block, with core potentials from Cu on. The d block's outer cores and the heavier p block's d shells are correlated, and other cores are frozen. On 14 small reactions of ours, the local approximation was 0.014 eV (0.6% of their mean size) from canonical CCSD(T) on average, and at most 0.04 eV (3%), and bound every complex a little too weakly.", "charges_and_bond_orders": "Charges, Wiberg's bond orders (both in intrinsic atomic orbitals) and frontier levels are ωB97M-V's in SMD. Atoms are numbered by their lines in that point's own structure, and angles are in degrees.", "free_energies": "A free energy adds to each method's energy the zero-point and thermal terms of a rigid rotor and harmonic oscillator, with Grimme's free-rotor entropy for soft modes, at 1 mol/L. Each state is the lowest arrangement that was found for it, with no symmetry number or entropy of conformers, so values are for one bond. Changes of conformer and of hydrogen bonds, the moves of protons away from an intermediate's centre or within the reactants' and products' complexes, and a metal's uptake of water are all taken to be fast.", "barriers_and_rates": "The barrier is the largest rise in free energy along the path, from the separate reactants, their complex, or any intermediate that is reached before that rise's top. B3LYP-D4, with estimated thermal terms, judges which minima off the path are so reached. But where such a minimum seemed deep enough to raise the barrier, and its way in lay within about 30 kJ/mol of that top, ωB97M-V at 25 °C settles it for all methods. Every method's barrier is along the path that is lowest by ωB97M-V, which needn't be its own lowest. Rates are Eyring's, with no tunnelling or recrossing. The continuum is that of pure water at 25 °C at every temperature, which is a rough stand-in for a hot or concentrated bath, and its own entropy is counted in the energy. Bringing molecules together costs a gas's entropy here, so a barrier from the separate reactants probably grows too fast with temperature, by roughly 15 kJ/mol in 100 K, and these rates give no reliable activation energy."}, "known_errors": "These calculations missed their check against measurements, in every method. On 31 measured rates of molecules in water, ωB97M-V's barriers are 13 kJ/mol (17%) off on average, which is over a hundredfold in rate. It orders 49 of 53 clearly different pairs of molecules' rates rightly, but its differences are about as far off as the measured ones are large. Against 19 etch rates of Si, Ge and their compounds, each taken as one site's barrier, it's 27 kJ/mol (30%) off, and orders only 16 of 21 clear pairs rightly, so it doesn't predict selectivities. Its 22 activation energies are 30 kJ/mol (51%) too low on average. No molecule tested an oxidation, fluoride's attack on Si, or any bond of Si or Ge but Si–O, and nothing tested HfO₂, ZrO₂, a low-k film or any III–V compound but AlN. In our own tests, three new searches in place of the one, with an earlier and less thorough way of following them up, moved 102 barriers by 4 kJ/mol (6%) on average, 13 of them by over 10, and by at most 26. Converging and vibrating the structures again in a triple-zeta basis on every atom moved 21 smaller cases' barriers by 1.2 kJ/mol (1.4%) on average, and by at most 4. The forces leave out the grid's response. Adding it, on a finer grid, moved 34 structures' free energies by 0.3 kJ/mol on average (0.4% of a typical barrier), and by at most 3.", "separate_reactants": {"about": "The zero of every level is the cluster alone at 1 mol/L, and the etchant together with its waters at 1 mol/L, each in the continuum.", "cluster": {"centre": "Si2", "centre's_charge": 1.98, "centre's_neighbours": [{"atoms": "Si2–C1", "group": "CH₃, which leaves", "length_ang": 1.822, "bond_order": 0.84, "charge": -0.96}, {"atoms": "Si2–O3", "group": "OH", "length_ang": 1.622, "bond_order": 0.8, "charge": -0.91, "hydrogen_bonds_accepted": 0, "angle_from_the_leaving_atom": 112}, {"atoms": "Si2–F4", "group": "F", "length_ang": 1.613, "bond_order": 0.63, "charge": -0.59, "hydrogen_bonds_accepted": 0, "angle_from_the_leaving_atom": 112}, {"atoms": "Si2–F5", "group": "F", "length_ang": 1.613, "bond_order": 0.63, "charge": -0.59, "hydrogen_bonds_accepted": 0, "angle_from_the_leaving_atom": 112}], "highest_filled_eV": -12.235, "lowest_empty_eV": 0.772}, "etchant_with_its_waters": {"molecules": "HF + 3 H₂O", "highest_filled_eV": -11.694}}, "mechanism": "associative: the centre takes a new group, and the bond breaks afterwards", "lowest_path_found": [{"point": "the reactants' complex", "molecules": "SiCH₄OF₂ + HF + 3 H₂O", "free_energy_at_25_C_kJ_per_mol": {"ωB97M-V": 25.0, "PBE0-D3(BJ)": 20.0, "r²SCAN-D4": 19.2, "LC-ωPBE-D3(BJ)": 23.9, "CCSD(T)": 27.2, "ωB97M-V in C-PCM": 27.6}, "energy_without_thermal_terms_by_ωB97M-V_kJ_per_mol": -26.7, "centre": "Si2", "centre's_charge": 1.97, "centre's_neighbours": [{"atoms": "Si2–C5", "group": "CH₃, which leaves", "length_ang": 1.827, "bond_order": 0.82, "charge": -0.96}, {"atoms": "Si2–O1", "group": "OH", "length_ang": 1.618, "bond_order": 0.8, "charge": -0.92, "hydrogen_bonds_accepted": 1, "angle_from_the_leaving_atom": 117}, {"atoms": "Si2–F3", "group": "F", "length_ang": 1.614, "bond_order": 0.63, "charge": -0.58, "hydrogen_bonds_accepted": 0, "angle_from_the_leaving_atom": 110}, {"atoms": "Si2–F4", "group": "F", "length_ang": 1.613, "bond_order": 0.63, "charge": -0.58, "hydrogen_bonds_accepted": 0, "angle_from_the_leaving_atom": 111}]}, {"point": "saddle 1", "what": "Between the two ends of its descents, Si2–F6 forms, H14 moves from F6 to O8 and H17 moves from O8 to O1.", "unstable_mode_per_cm": "232i", "that_mode_mostly_changes": ["Si2–F6", "F6–H14", "O8–H14"], "free_energy_at_25_C_kJ_per_mol": {"ωB97M-V": 55.3, "PBE0-D3(BJ)": 59.7, "r²SCAN-D4": 52.2, "LC-ωPBE-D3(BJ)": 58.0, "CCSD(T)": 62.7, "ωB97M-V in C-PCM": 60.5}, "energy_without_thermal_terms_by_ωB97M-V_kJ_per_mol": 11.5, "centre": "Si2", "centre's_charge": 1.91, "centre's_neighbours": [{"atoms": "Si2–C5", "group": "CH₃, which leaves", "length_ang": 1.849, "bond_order": 0.81, "charge": -0.93}, {"atoms": "Si2–O1", "group": "OH", "length_ang": 1.642, "bond_order": 0.77, "charge": -0.92, "hydrogen_bonds_accepted": 0, "angle_from_the_leaving_atom": 121}, {"atoms": "Si2–F3", "group": "F", "length_ang": 1.626, "bond_order": 0.61, "charge": -0.59, "hydrogen_bonds_accepted": 0, "angle_from_the_leaving_atom": 117}, {"atoms": "Si2–F4", "group": "F", "length_ang": 1.666, "bond_order": 0.56, "charge": -0.63, "hydrogen_bonds_accepted": 0, "angle_from_the_leaving_atom": 101}, {"atoms": "Si2–F6", "group": "F", "length_ang": 2.165, "bond_order": 0.21, "charge": -0.6, "hydrogen_bonds_accepted": 1, "angle_from_the_leaving_atom": 83}], "other_changing_bonds": [{"atoms": "F6–H14", "length_ang": 1.209, "bond_order": 0.34}, {"atoms": "O8–H14", "length_ang": 1.145, "bond_order": 0.48}], "other_imaginary_modes_counted_as_real_per_cm": ["77i"]}, {"point": "intermediate 1", "what": "an adduct", "molecules": "SiCH₅OF₃ + 3 H₂O", "free_energy_at_25_C_kJ_per_mol": {"ωB97M-V": 25.5, "PBE0-D3(BJ)": 30.9, "r²SCAN-D4": 26.2, "LC-ωPBE-D3(BJ)": 30.4, "CCSD(T)": 26.1, "ωB97M-V in C-PCM": 27.0}, "energy_without_thermal_terms_by_ωB97M-V_kJ_per_mol": -32.7, "centre": "Si2", "centre's_charge": 1.94, "centre's_neighbours": [{"atoms": "Si2–C5", "group": "CH₃, which leaves", "length_ang": 1.853, "bond_order": 0.8, "charge": -0.94}, {"atoms": "Si2–O1", "group": "OH₂", "length_ang": 1.929, "bond_order": 0.39, "charge": -0.73, "hydrogen_bonds_accepted": 0, "angle_from_the_leaving_atom": 89}, {"atoms": "Si2–F3", "group": "F", "length_ang": 1.684, "bond_order": 0.54, "charge": -0.64, "hydrogen_bonds_accepted": 0, "angle_from_the_leaving_atom": 97}, {"atoms": "Si2–F4", "group": "F", "length_ang": 1.637, "bond_order": 0.6, "charge": -0.6, "hydrogen_bonds_accepted": 0, "angle_from_the_leaving_atom": 121}, {"atoms": "Si2–F6", "group": "F", "length_ang": 1.637, "bond_order": 0.6, "charge": -0.6, "hydrogen_bonds_accepted": 0, "angle_from_the_leaving_atom": 124}]}, {"point": "saddle 2", "what": "Between the two ends of its descents, Si2–C5 breaks, H14 moves from O1 to O9 and H19 moves from O9 to C5.", "unstable_mode_per_cm": "1207i", "that_mode_mostly_changes": ["O9–H19", "C5–H19"], "free_energy_at_25_C_kJ_per_mol": {"ωB97M-V": 147.1, "PBE0-D3(BJ)": 145.3, "r²SCAN-D4": 130.4, "LC-ωPBE-D3(BJ)": 148.2, "CCSD(T)": 156.2, "ωB97M-V in C-PCM": 154.7}, "energy_without_thermal_terms_by_ωB97M-V_kJ_per_mol": 93.8, "centre": "Si2", "centre's_charge": 1.98, "centre's_neighbours": [{"atoms": "Si2–C5", "group": "CH₄, which leaves", "length_ang": 2.042, "bond_order": 0.44, "charge": -0.88}, {"atoms": "Si2–O1", "group": "OH", "length_ang": 1.645, "bond_order": 0.77, "charge": -0.92, "hydrogen_bonds_accepted": 0, "angle_from_the_leaving_atom": 130}, {"atoms": "Si2–F3", "group": "F", "length_ang": 1.678, "bond_order": 0.52, "charge": -0.64, "hydrogen_bonds_accepted": 0, "angle_from_the_leaving_atom": 85}, {"atoms": "Si2–F4", "group": "F", "length_ang": 1.639, "bond_order": 0.6, "charge": -0.6, "hydrogen_bonds_accepted": 0, "angle_from_the_leaving_atom": 114}, {"atoms": "Si2–F6", "group": "F", "length_ang": 1.686, "bond_order": 0.52, "charge": -0.64, "hydrogen_bonds_accepted": 0, "angle_from_the_leaving_atom": 85}], "other_changing_bonds": [{"atoms": "C5–H19", "length_ang": 1.326, "bond_order": 0.46}, {"atoms": "O9–H19", "length_ang": 1.328, "bond_order": 0.32}]}, {"point": "the products' complex", "molecules": "SiHOF₃ + CH₄ + 3 H₂O", "free_energy_at_25_C_kJ_per_mol": {"ωB97M-V": -64.3, "PBE0-D3(BJ)": -59.1, "r²SCAN-D4": -72.0, "LC-ωPBE-D3(BJ)": -56.9, "CCSD(T)": -70.1, "ωB97M-V in C-PCM": -66.3}, "energy_without_thermal_terms_by_ωB97M-V_kJ_per_mol": -108.0, "centre": "Si2", "centre's_charge": 2.13, "centre's_neighbours": [{"atoms": "Si2–C5", "group": "CH₄, which leaves", "length_ang": 3.712, "bond_order": 0, "charge": -0.68}, {"atoms": "Si2–O1", "group": "OH", "length_ang": 1.58, "bond_order": 0.86, "charge": -0.93, "hydrogen_bonds_accepted": 1}, {"atoms": "Si2–F3", "group": "F", "length_ang": 1.589, "bond_order": 0.65, "charge": -0.57, "hydrogen_bonds_accepted": 0}, {"atoms": "Si2–F4", "group": "F", "length_ang": 1.591, "bond_order": 0.65, "charge": -0.57, "hydrogen_bonds_accepted": 0}, {"atoms": "Si2–F6", "group": "F", "length_ang": 1.589, "bond_order": 0.65, "charge": -0.57, "hydrogen_bonds_accepted": 0}]}], "barrier": {"at_25_C_kJ_per_mol": {"ωB97M-V": 147.1, "PBE0-D3(BJ)": 145.3, "r²SCAN-D4": 130.4, "LC-ωPBE-D3(BJ)": 148.2, "CCSD(T)": 156.2, "ωB97M-V in C-PCM": 154.7}, "range_over_the_methods_kJ_per_mol": 25.8, "that_range_as_percent_of_ωB97M-V's_barrier": 18, "by_ωB97M-V_it_runs": "from the separate reactants to saddle 2", "its_parts_by_ωB97M-V_kJ_per_mol": {"energy_in_a_vacuum": 138.9, "the_continuum": -45.1, "zero_point_energy": 2.1, "thermal_enthalpy": -1.0, "minus_T_times_entropy": 52.2}, "the_same_rise_by_the_structures'_B3LYP-D4_kJ_per_mol": 160.7}, "rates": [{"celsius": 25, "barrier_by_ωB97M-V_kJ_per_mol": 147.1, "log10_of_the_rate_per_second_with_1_mol_per_L_of_etchant": {"ωB97M-V": -13.0, "PBE0-D3(BJ)": -12.7, "r²SCAN-D4": -10.1, "LC-ωPBE-D3(BJ)": -13.2, "CCSD(T)": -14.6, "ωB97M-V in C-PCM": -14.3}, "log10_of_the_dilute_rate_constant_from_the_separate_reactants_by_ωB97M-V_L_per_mol_s": -13.0}, {"celsius": 80, "barrier_by_ωB97M-V_kJ_per_mol": 157.2, "log10_of_the_rate_per_second_with_1_mol_per_L_of_etchant": {"ωB97M-V": -10.4, "PBE0-D3(BJ)": -10.1, "r²SCAN-D4": -7.9, "LC-ωPBE-D3(BJ)": -10.5, "CCSD(T)": -11.7, "ωB97M-V in C-PCM": -11.5}}], "another_path": {"mechanism": "associative: the centre takes a new group, and the bond breaks afterwards", "points": ["the reactants' complex", {"point": "saddle 3", "what": "Between the two ends of its descents, Si2–F6 forms, H14 moves from F6 to O8 and H18 moves from O8 to O7.", "unstable_mode_per_cm": "220i", "that_mode_mostly_changes": ["Si2–F6", "F6–H14", "O8–H14"], "free_energy_at_25_C_kJ_per_mol": {"ωB97M-V": 47.2, "PBE0-D3(BJ)": 48.8, "r²SCAN-D4": 41.3, "LC-ωPBE-D3(BJ)": 49.6, "CCSD(T)": 56.5, "ωB97M-V in C-PCM": 52.3}, "energy_without_thermal_terms_by_ωB97M-V_kJ_per_mol": -5.7, "centre": "Si2", "centre's_charge": 1.92, "centre's_neighbours": [{"atoms": "Si2–C5", "group": "CH₃, which leaves", "length_ang": 1.842, "bond_order": 0.82, "charge": -0.94}, {"atoms": "Si2–O1", "group": "OH", "length_ang": 1.653, "bond_order": 0.74, "charge": -0.88, "hydrogen_bonds_accepted": 1, "angle_from_the_leaving_atom": 123}, {"atoms": "Si2–F3", "group": "F", "length_ang": 1.648, "bond_order": 0.57, "charge": -0.62, "hydrogen_bonds_accepted": 0, "angle_from_the_leaving_atom": 103}, {"atoms": "Si2–F4", "group": "F", "length_ang": 1.622, "bond_order": 0.62, "charge": -0.59, "hydrogen_bonds_accepted": 0, "angle_from_the_leaving_atom": 117}, {"atoms": "Si2–F6", "group": "F", "length_ang": 2.222, "bond_order": 0.2, "charge": -0.61, "hydrogen_bonds_accepted": 1, "angle_from_the_leaving_atom": 83}], "other_changing_bonds": [{"atoms": "F6–H14", "length_ang": 1.223, "bond_order": 0.33}, {"atoms": "O7–H18", "length_ang": 1.527, "bond_order": 0.19}, {"atoms": "O8–H14", "length_ang": 1.134, "bond_order": 0.49}, {"atoms": "O8–H18", "length_ang": 1.031, "bond_order": 0.64}]}, {"point": "intermediate 2", "what": "an adduct", "molecules": "SiCH₄OF₃⁻ + H₃O⁺ + 2 H₂O", "free_energy_at_25_C_kJ_per_mol": {"ωB97M-V": 35.9, "PBE0-D3(BJ)": 38.5, "r²SCAN-D4": 30.6, "LC-ωPBE-D3(BJ)": 39.9, "CCSD(T)": 42.3, "ωB97M-V in C-PCM": 46.8}, "energy_without_thermal_terms_by_ωB97M-V_kJ_per_mol": -28.1, "centre": "Si2", "centre's_charge": 1.9, "centre's_neighbours": [{"atoms": "Si2–C5", "group": "CH₃, which leaves", "length_ang": 1.863, "bond_order": 0.79, "charge": -0.93}, {"atoms": "Si2–O1", "group": "OH", "length_ang": 1.701, "bond_order": 0.66, "charge": -0.86, "hydrogen_bonds_accepted": 1, "angle_from_the_leaving_atom": 125}, {"atoms": "Si2–F3", "group": "F", "length_ang": 1.665, "bond_order": 0.57, "charge": -0.59, "hydrogen_bonds_accepted": 1, "angle_from_the_leaving_atom": 120}, {"atoms": "Si2–F4", "group": "F", "length_ang": 1.721, "bond_order": 0.49, "charge": -0.66, "hydrogen_bonds_accepted": 0, "angle_from_the_leaving_atom": 95}, {"atoms": "Si2–F6", "group": "F", "length_ang": 1.748, "bond_order": 0.46, "charge": -0.63, "hydrogen_bonds_accepted": 1, "angle_from_the_leaving_atom": 91}], "imaginary_modes_counted_as_real_per_cm": ["7i"]}, {"point": "saddle 4", "what": "Between the two ends of its descents, Si2–O9 forms, Si2–C5 breaks, H18 moves from O7 to O8, H19 moves from O8 to O9 and H20 moves from O9 to C5.", "unstable_mode_per_cm": "1159i", "that_mode_mostly_changes": ["O9–H20", "C5–H20"], "free_energy_at_25_C_kJ_per_mol": {"ωB97M-V": 147.8, "PBE0-D3(BJ)": 144.1, "r²SCAN-D4": 129.5, "LC-ωPBE-D3(BJ)": 147.8, "CCSD(T)": 157.0, "ωB97M-V in C-PCM": 152.7}, "energy_without_thermal_terms_by_ωB97M-V_kJ_per_mol": 93.7, "centre": "Si2", "centre's_charge": 1.99, "centre's_neighbours": [{"atoms": "Si2–C5", "group": "CH₄, which leaves", "length_ang": 2.035, "bond_order": 0.44, "charge": -0.88}, {"atoms": "Si2–O1", "group": "OH", "length_ang": 1.662, "bond_order": 0.72, "charge": -0.87, "hydrogen_bonds_accepted": 1, "angle_from_the_leaving_atom": 131}, {"atoms": "Si2–F3", "group": "F", "length_ang": 1.668, "bond_order": 0.53, "charge": -0.63, "hydrogen_bonds_accepted": 0, "angle_from_the_leaving_atom": 86}, {"atoms": "Si2–F4", "group": "F", "length_ang": 1.633, "bond_order": 0.61, "charge": -0.59, "hydrogen_bonds_accepted": 0, "angle_from_the_leaving_atom": 113}, {"atoms": "Si2–F6", "group": "F", "length_ang": 1.68, "bond_order": 0.53, "charge": -0.64, "hydrogen_bonds_accepted": 0, "angle_from_the_leaving_atom": 86}, {"atoms": "Si2–O9", "group": "OH₂", "length_ang": 3.117, "bond_order": 0, "charge": -0.69, "hydrogen_bonds_accepted": 1, "angle_from_the_leaving_atom": 56}], "other_changing_bonds": [{"atoms": "C5–H20", "length_ang": 1.314, "bond_order": 0.48}, {"atoms": "O9–H20", "length_ang": 1.346, "bond_order": 0.3}]}, "the products' complex"], "barrier_at_25_C_kJ_per_mol": {"ωB97M-V": 147.8, "PBE0-D3(BJ)": 144.1, "r²SCAN-D4": 129.5, "LC-ωPBE-D3(BJ)": 147.8, "CCSD(T)": 157.0, "ωB97M-V in C-PCM": 152.7}}, "net_reaction": {"about": "That bond's reaction with the neutral reagent, between separate molecules in the continuum with no explicit water, each at 1 mol/L but for water, which is pure. Against eight measured equilibria, ωB97M-V's net reactions are 28 kJ/mol (109%) too favourable for the four in which HF replaces a borate's OH, and 6 (47%) off on average for the rest. Against the NBS tables (Wagman et al., J. Phys. Chem. Ref. Data 11, Suppl. 2, 1982), ωB97M-V in SMD hydrates a lone HF 14 kJ/mol (43%) too weakly, and a water 4 kJ/mol (16%) too strongly, which by itself makes the side with HF too high.", "smiles": "C[Si](O)(F)F + F >> C + O[Si](F)(F)F", "free_energy_at_25_C_kJ_per_mol": {"ωB97M-V": -107.9, "PBE0-D3(BJ)": -101.8, "r²SCAN-D4": -116.0, "LC-ωPBE-D3(BJ)": -101.0, "CCSD(T)": -113.1, "ωB97M-V in C-PCM": -114.1}, "energy_without_thermal_terms_by_ωB97M-V_kJ_per_mol": -106.5}, "other_saddles_or_held_points": {"about": "These are the structures' own B3LYP-D4 energies, with no thermal terms, above the reactants' complex. None is on the paths above.", "list": [{"between": ["the products' complex", "an adduct"], "is_a_saddle": true, "energy_kJ_per_mol": 164.1, "changing_bonds_ang": ["O–H 1.04", "Si–C 2.11", "C–H 1.38", "O–H 1.51", "O–H 1.27"]}]}, "starts_in_the_search": 8383, "series": ["Si–CH₃, with OH or F on the centre, in which what changes is the number of F groups on the centre", "Si(OH)F₂–CH₃ with each etchant"], "structures_ang": {"the separate cluster": ["C -0.295 -0.477 1.139", "Si 0.006 0.411 -0.424", "O 0.866 -0.481 -1.469", "F 0.760 1.815 -0.174", "F -1.375 0.869 -1.122", "H -0.881 0.151 1.828", "H 0.661 -0.735 1.622", "H -0.852 -1.408 0.948", "H 1.111 -0.146 -2.347"], "the reactants' complex": ["O 0.710 1.423 -0.189", "Si -0.864 1.613 -0.510", "F -1.057 2.951 -1.391", "F -1.556 2.004 0.893", "C -1.716 0.205 -1.303", "F 0.757 -2.564 -0.301", "O 2.049 -0.440 -1.414", "O 1.263 0.405 2.355", "O -0.226 -1.720 1.725", "H 1.245 0.734 -0.704", "H -2.772 0.450 -1.497", "H -1.670 -0.683 -0.654", "H -1.230 -0.040 -2.261", "H 1.141 0.915 1.524", "H 1.922 -0.439 -2.376", "H 1.614 -1.262 -1.095", "H 0.321 -2.199 0.560", "H 0.913 0.974 3.058", "H 0.290 -0.915 2.021", "H -1.131 -1.411 1.561"], "saddle 1": ["O 0.323 0.135 -1.252", "Si 1.317 -0.759 -0.298", "F 2.907 -0.510 -0.531", "F 1.278 -2.185 -1.159", "C 0.780 -1.343 1.372", "F 1.549 1.138 0.717", "O -0.774 -0.915 -3.491", "O -0.487 2.236 0.322", "O -2.189 1.512 2.167", "H -0.052 -0.308 -2.057", "H 1.603 -1.245 2.097", "H 0.467 -2.397 1.337", "H -0.060 -0.735 1.740", "H 0.522 1.763 0.586", "H -0.119 -0.989 -4.204", "H -1.107 -1.819 -3.375", "H -0.706 1.694 -0.466", "H -1.154 1.977 1.040", "H -2.184 2.104 2.938", "H -1.916 0.648 2.516"], "intermediate 1": ["O 0.290 -0.049 -0.933", "Si 1.637 1.156 -0.260", "F 2.689 2.361 0.268", "F 0.702 1.318 1.073", "C 2.886 -0.207 -0.381", "F 1.178 2.080 -1.531", "O -2.164 0.904 -1.128", "O -0.485 -2.030 0.627", "O -2.885 -0.684 1.041", "H 0.095 -0.840 -0.343", "H 2.474 -1.165 -0.029", "H 3.163 -0.343 -1.440", "H 3.800 0.023 0.185", "H -0.611 0.375 -1.083", "H -2.526 0.424 -0.347", "H -2.233 1.845 -0.904", "H 0.011 -2.106 1.457", "H -1.353 -1.636 0.878", "H -2.964 -0.226 1.894", "H -3.705 -1.198 0.958"], "saddle 2": ["O -0.761 -0.775 -1.271", "Si 0.469 -1.537 -0.489", "F -0.503 -2.847 -0.098", "F 1.439 -2.486 -1.408", "C 0.969 -1.529 1.491", "F 1.548 -0.248 -0.625", "O -0.332 1.824 -2.160", "O -0.388 2.455 0.524", "O -0.994 0.181 1.661", "H -0.566 0.126 -1.614", "H 0.454 -2.158 2.228", "H 1.719 -2.209 1.036", "H 1.584 -0.746 1.955", "H -1.861 -0.106 1.331", "H -1.015 2.198 -2.739", "H 0.509 2.004 -2.611", "H -1.027 3.165 0.688", "H -0.386 2.321 -0.454", "H -0.058 -0.703 1.338", "H -0.799 1.071 1.217"], "the products' complex": ["O -0.378 -0.519 -1.520", "Si 0.700 -1.636 -1.810", "F 0.549 -2.870 -0.821", "F 0.560 -2.254 -3.270", "C 1.448 -0.330 1.583", "F 2.201 -1.128 -1.692", "O -0.014 1.936 -1.139", "O -2.244 -0.535 0.635", "O -1.418 2.041 1.158", "H -0.180 0.500 -1.392", "H 0.441 -0.761 1.490", "H 2.201 -1.110 1.401", "H 1.578 0.077 2.596", "H -1.768 1.119 1.075", "H 0.922 2.143 -0.988", "H -0.464 2.070 -0.259", "H -1.681 -0.654 -0.157", "H -3.154 -0.598 0.307", "H 1.568 0.477 0.846", "H -0.867 2.033 1.955"], "saddle 3": ["O 1.136 0.409 -1.126", "Si -0.227 1.298 -0.836", "F 0.560 2.712 -0.525", "F -0.837 1.110 0.655", "C -1.411 1.762 -2.169", "F -1.151 -0.710 -1.068", "O 0.714 -1.598 2.405", "O -1.261 -2.075 0.850", "O 2.639 -0.146 1.169", "H 0.954 -0.503 -1.405", "H -1.252 2.804 -2.484", "H -2.447 1.655 -1.813", "H -1.288 1.104 -3.042", "H -1.213 -1.407 -0.065", "H 2.836 0.684 1.630", "H 1.137 -2.419 2.701", "H -2.069 -1.858 1.347", "H -0.461 -1.881 1.472", "H 2.205 0.125 0.330", "H 1.436 -1.066 1.973"], "intermediate 2": ["O 0.030 0.274 1.474", "Si -1.129 -0.569 0.558", "F -0.504 -1.575 -0.613", "F -1.045 -1.880 1.670", "C -2.973 -0.349 0.709", "F -1.025 0.727 -0.609", "O 2.289 -1.370 -1.091", "O 2.208 0.854 0.200", "O 0.947 2.372 -1.426", "H 0.253 -0.177 2.304", "H -3.431 -1.022 1.447", "H -3.206 0.692 0.984", "H -3.446 -0.530 -0.271", "H 0.131 1.842 -1.276", "H 2.794 -2.083 -0.668", "H 1.351 -1.634 -1.011", "H 1.393 0.671 0.789", "H 1.161 2.264 -2.366", "H 1.848 1.519 -0.498", "H 2.351 -0.028 -0.306"], "saddle 4": ["O 0.602 -1.288 -0.902", "Si -0.179 -0.022 -1.643", "F -1.566 -0.320 -0.766", "F -0.918 -0.380 -3.054", "C -0.412 1.923 -1.091", "F 1.206 0.501 -2.438", "O -0.199 -2.624 1.353", "O -0.440 -0.248 2.636", "O 0.997 1.180 0.982", "H 1.534 -1.409 -1.141", "H -1.177 2.250 -0.374", "H 0.346 2.692 -1.291", "H -0.968 1.846 -2.049", "H -0.066 -0.309 3.528", "H -1.034 -3.083 1.177", "H 0.057 -2.212 0.493", "H 1.839 0.718 0.838", "H -0.398 -1.168 2.263", "H 0.470 0.623 1.645", "H 0.308 1.331 -0.165"]}, "run_times": ["search by a learned potential (OrbMol-v2) plus a model of solvation, 3 runs (11 to 20 atoms): 125 to 1,170 s each on 16 vCPUs (AMD EPYC).", "convergence of saddles, with the descents to their ends, by B3LYP-D4 in C-PCM water, in PySCF, 7 runs (20 atoms): 274 to 736 s each on 8 vCPUs (AMD EPYC, Intel Xeon).", "relaxation of the lowest candidates by B3LYP-D4 in C-PCM water, in PySCF, 5 runs (20 atoms): 183 to 518 s each on 8 vCPUs (AMD EPYC).", "vibrations by B3LYP-D4 in C-PCM water, in PySCF, 9 runs (20 atoms): 242 to 438 s each on 16 vCPUs (AMD EPYC, Intel Xeon).", "def2-TZVPD single points in PySCF, in four functionals in SMD water, and in ωB97M-V also in C-PCM and a vacuum, 15 runs (2 to 20 atoms): 11 to 412 s each on 4 vCPUs (AMD EPYC, Intel Xeon).", "search by a learned potential (OrbMol-v2) plus a model of solvation, 4 runs (2 to 9 atoms): 11 to 171 s each on 4 vCPUs (AMD EPYC).", "relaxation of the lowest candidates by B3LYP-D4 in C-PCM water, in PySCF, 9 runs (2 to 11 atoms): 12 to 117 s each on 4 vCPUs (AMD EPYC, Intel Xeon).", "vibrations by B3LYP-D4 in C-PCM water, in PySCF, 6 runs (2 to 11 atoms): 7 to 113 s each on 4 vCPUs (AMD EPYC, Intel Xeon)."]}